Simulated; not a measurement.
{"title": "On bare monoclinic ZrO₂(-111), TaCl₅ converts the oxide: one Zr atom leaves with Cl ligands, and the rest of the reagent stays", "sort": "conversion", "process": "A model of a step in thermal atomic layer etching. Materials and reagents are varied systematically, so this pair needn't be a known or workable etch.", "surface": "bare monoclinic ZrO₂(-111). The reacting atom is one of the top Zr atoms, chosen for its low coordination. It starts with 6 O as neighbours.", "notation": "Each energy is that of its equation's right side less the left, so it's negative where energy is released. What isn't in square brackets is a gas.", "series": [{"series": "On oxides, TaCl₅ converts the oxide: a metal atom leaves with Cl ligands, and the rest of the reagent stays", "what_changes": "the surface", "here": "bare monoclinic ZrO₂(-111)"}, {"series": "On bare monoclinic ZrO₂(-111), a reagent converts the oxide: one Zr atom leaves with Cl ligands, and the rest of the reagent stays", "what_changes": "the reagent", "here": "TaCl₅"}], "method": {"slab": "The slab was cut from the bulk crystal, with 3 trilayers, of which the lowest is held. Its back is bare and relaxed. For this record DFT relaxed all but the 36 held atoms of the slab's 108 (Zr₃₆O₇₂), in a periodic cell of 11.97 by 12.18 Å at 114° (1.33 nm²) that is 27.5 Å high.", "dft": "Plane-wave PAW DFT in our DFT code, with a cutoff of 570 eV (around which the plane waves fade out), the Γ point alone, Gaussian smearing of 0.02 eV and a dipole correction. Each gas is one molecule in a box, at the same cutoff. Structures were converged on r²SCAN+rVV10's own forces, to 0.03 eV/Å unless a doubt says otherwise, by our optimiser, in which a learned potential only chooses the next point. Each energy is then a single point with a search for lower electronic states, magnetic ones included. The values in HSE06-D3(BJ), rev-vdW-DF2, RPBE and ωB97M-V are such single points on r²SCAN+rVV10's structures, and not those methods' own minima or saddles. RPBE has no dispersion term, so can put a state that dispersion binds, as it does a large adsorbed molecule, far too high.", "search": "Each changed surface was searched with the potential PET-MAD-S 1.6, learned from r²SCAN without spin, with D3(BJ) added, in 432 relaxations from random starts, short hot dynamics, ligands placed anew and hops of anions. Only forms in which every ligand is whole and bonded to some metal atom or the new centre, and no other metal atom has moved by over 1.6 Å, were counted. Those counts include a deeper search, from new starts and with more moves of anions, for the surface with 1 Ta in place of its Zr atom, and 1 Cl adsorbed. Molecules' shapes and spins were searched with the learned potential OrbMol-v2. DFT relaxed the lowest one or few of each, and its own lowest is given. A lower form may exist."}, "known_errors": ["This sort of step hasn't been checked against measurements on surfaces.", "A search with twice the effort and another seed led DFT to a form of one of the changed surfaces over 0.1 eV lower in 11 of 46 repeated cases (by up to 1.33 eV). Those repeats were made without any deeper search. On halides, slabs with 1.5 to 2.1 times the atoms changed 12 cases' energies by 0.076 eV on average (2.1% of their mean size), and by at most 0.22. VASP, on the same structures and where it found the same total moments, changed 26 cases' energies by 0.035 eV on average (1.3% of their mean size), and by at most 0.18. A finer k-mesh changed 24 cases' energies by 0.007 eV on average (0.2% of their mean size), and by at most 0.08.", "With two or more ligands on the atom, one search alone can miss a far lower form. ", "Molecules and crystals passed our check of the changes between like cases, against measured or tabulated enthalpies, which include the vibrations that these energies lack. r²SCAN+rVV10's mean errors, with their shares of the enthalpies' mean size, were 0.17 eV (5%) for 19 sublimations of halides, 0.10 eV (9%) for 13 gaseous dimers and adducts, 0.31 eV (33%) for 9 gas reactions that each exchange two to four F for Cl (half of it from InF₃ alone) and 0.33 eV (35%) for 4 reactions that form gaseous acetylacetonates. In the first two groups its values mostly lie above the enthalpies. On r²SCAN+rVV10's structures the four shares were 4, 8, 50 and 52% in HSE06-D3(BJ); 11, 10, 39 and 46% in rev-vdW-DF2; 43, 42, 41 and 53% in RPBE; 4, 5, 35 and 24% in ωB97M-V.", "Energies are electronic ones, extrapolated to no smearing, with no zero-point, thermal or entropy terms and no spin–orbit coupling. They hold for this slab and coverage, and the slab's size wasn't varied for this case.", "These are differences between minima. No barrier was calculated, nor any decomposition of the ligands, and each gas is the one written molecule, though some would condense or form larger ones.", "A conversion counts from the free reagent and the bare surface, so it includes the binding of all that stays. The merely adsorbed reagent may lie far lower, so a negative value doesn't show that the oxide is etched."], "values": [{"quantity": "energy of the conversion", "definition": "[the starting surface] + TaCl₅ → [the surface with 1 Ta in place of its Zr atom, and 1 Cl adsorbed] + ZrCl₄", "eV": {"r²SCAN+rVV10": -1.33, "HSE06-D3(BJ)": -1.3, "rev-vdW-DF2": -1.13, "RPBE": -0.85, "ωB97M-V": -1.44}, "agreement": "The 4 methods with dispersion agree on the sign, and span 0.31 eV, or 23% of r²SCAN+rVV10's value. RPBE, without dispersion, has the same sign as r²SCAN+rVV10."}], "states": {"about": "All of these are r²SCAN+rVV10's, unless a key names another method. An atom's number is its place in the cell, and a bonded neighbour is any atom within about 1.3 times the sum of the covalent radii. A slab's gap and edges are those of the whole thin slab at its k-points, surface states and underside included, so they aren't the material's own. Where a molecule has no bound empty level, its LUMO is a state of its box. The dipole is the whole cell's, and is positive where its positive end is on top. Numbers differ from state to state. Positions are those of the reacting atom, its ligands and their bonded neighbours, or of the atoms around a vacancy, with the vacuum along +z.", "each": [{"state": "the starting surface", "formula": "Zr₃₆O₇₂", "bonded_neighbours_Å": {"Zr99": "O106 1.98, O75 2.00, O96 2.13, O78 2.26, O105 2.27, O102 2.28"}, "bonds_that_tie_it_to_the_surface_Å": {"Zr99": [1.98, 2.0, 2.13, 2.26, 2.27, 2.28]}, "bader_charges_e": {"Zr99": 2.65}, "gap_eV": {"r²SCAN+rVV10": 4.17, "HSE06-D3(BJ)": 5.26}, "band_edges_from_the_vacuum_eV": {"r²SCAN+rVV10": {"highest_filled": -6.88, "lowest_empty": -2.71}, "HSE06-D3(BJ)": {"highest_filled": -7.57, "lowest_empty": -2.31}}, "dipole_e_Å": 0.0, "positions_Å": "O75 -0.26 2.79 12.31; O78 -3.07 3.64 12.66; O96 0.11 5.24 13.88; Zr99 -1.19 3.55 13.91; O102 -2.42 1.66 14.27; O105 -2.34 5.45 14.36; O106 0.34 2.67 14.81"}, {"state": "TaCl₅", "formula": "TaCl₅", "bonded_neighbours_Å": {"Ta1": "Cl5 2.27, Cl4 2.27, Cl6 2.27, Cl2 2.32, Cl3 2.32"}, "bader_charges_e": {"Ta1": 2.56, "Cl6": -0.5}}, {"state": "the surface with 1 Ta in place of its Zr atom, and 1 Cl adsorbed", "formula": "TaZr₃₅O₇₂Cl", "other_starts_relaxed_by_dft_lie_higher_by_eV": [0.04, 0.09, 0.37], "bonded_neighbours_Å": {"Ta108": "O75 1.87, O105 1.88, O96 2.05, O104 2.14, O101 2.14, O78 2.17"}, "bonds_that_tie_it_to_the_surface_Å": {"Ta108": [1.87, 1.88, 2.05, 2.14, 2.14, 2.17]}, "ligands'_bonds_to_metal_atoms_Å": ["Cl: Cl109–Zr82 3.15, Cl109–Zr90 2.56, Cl109–Zr97 3.12"], "bader_charges_e": {"Ta108": 2.97, "Cl109": -0.71}, "gap_eV": {"r²SCAN+rVV10": 4.02, "HSE06-D3(BJ)": 5.08}, "band_edges_from_the_vacuum_eV": {"r²SCAN+rVV10": {"highest_filled": -7.17, "lowest_empty": -3.15}, "HSE06-D3(BJ)": {"highest_filled": -7.84, "lowest_empty": -2.76}}, "dipole_e_Å": -0.24, "positions_Å": "O75 -0.28 2.97 12.28; O78 -2.98 3.66 12.62; Zr82 1.47 1.81 13.39; Zr90 1.43 -1.60 13.48; O96 0.12 5.16 13.85; Zr97 4.46 -0.15 13.98; O101 -2.33 1.82 14.22; O104 -2.27 5.33 14.33; O105 0.19 2.68 14.76; Ta108 -1.17 3.57 13.81; Cl109 1.84 -0.33 15.67"}, {"state": "ZrCl₄", "formula": "ZrCl₄", "bonded_neighbours_Å": {"Zr1": "Cl5 2.32, Cl2 2.32, Cl4 2.32, Cl3 2.32"}, "bader_charges_e": {"Zr1": 2.35, "Cl2": -0.59, "Cl3": -0.59, "Cl4": -0.59, "Cl5": -0.59}, "homo_lumo_gap_eV": {"r²SCAN+rVV10": 5.3, "HSE06-D3(BJ)": 6.2}, "positions_Å": "Zr1 7.98 7.99 7.93; Cl2 9.73 6.72 7.08; Cl3 6.27 6.58 8.64; Cl4 8.74 9.26 9.72; Cl5 7.17 9.41 6.27"}]}, "run_times": ["r²SCAN+rVV10 relaxation in our DFT code, with the learned potential PET-MAD choosing the steps, 5 runs (108 to 109 atoms): 32 to 80 s each on 16 vCPUs (AMD EPYC, Intel Xeon).", "r²SCAN+rVV10 single point in our DFT code, with a search for lower electronic states, 5 runs (108 to 109 atoms): 66 to 138 s each on 16 vCPUs (AMD EPYC).", "search for low forms with the learned potential PET-MAD and D3(BJ), 3 runs (109 to 111 atoms): 2,020 to 3,294 s each on 16 vCPUs (AMD EPYC, Intel Xeon).", "search for low forms with the learned potential PET-MAD and D3(BJ), 2 runs (108 to 111 atoms): 1,792 to 2,085 s each on 32 vCPUs (AMD EPYC, Intel Xeon).", "rev-vdW-DF2 single point in our DFT code, with a search for lower electronic states, 2 runs (108 to 109 atoms): 32 to 49 s each on 16 vCPUs (AMD EPYC).", "RPBE single point in our DFT code, with a search for lower electronic states, 2 runs (108 to 109 atoms): 24 to 78 s each on 16 vCPUs (AMD EPYC, Intel Xeon).", "HSE06-D3(BJ) single point in our DFT code, with a search for lower electronic states (108 atoms): 20 s on one H200.", "ωB97M-V single point in our DFT code, with a search for lower electronic states (108 atoms): 36 s on one H200.", "search for a molecule's low forms with the learned potential OrbMol-v2, 2 runs (5 to 6 atoms): 11 to 12 s each on 8 vCPUs (Intel Xeon).", "r²SCAN+rVV10 relaxation of a molecule in our DFT code, with the learned potential OrbMol-v2 choosing the steps, 2 runs (5 to 6 atoms): 17 to 29 s each on 16 vCPUs (AMD EPYC).", "r²SCAN+rVV10 single point of a molecule in our DFT code, with a search for lower electronic states, 2 runs (5 to 6 atoms): 36 to 105 s each on 8 vCPUs (AMD EPYC).", "rev-vdW-DF2 single point of a molecule in our DFT code, with a search for lower electronic states, 2 runs (5 to 6 atoms): 20 to 66 s each on 8 vCPUs (AMD EPYC).", "RPBE single point of a molecule in our DFT code, with a search for lower electronic states, 2 runs (5 to 6 atoms): 10 to 36 s each on 8 vCPUs (AMD EPYC).", "HSE06-D3(BJ) single point of a molecule in our DFT code, with a search for lower electronic states, 2 runs (5 to 6 atoms): 8 to 12 s each on one H200.", "ωB97M-V single point of a molecule in our DFT code, with a search for lower electronic states (6 atoms): 14 s on one H200.", "HSE06-D3(BJ) single point in our DFT code, with a search for lower electronic states (109 atoms): 398 s on 16 vCPUs (AMD EPYC).", "ωB97M-V single point in our DFT code, with a search for lower electronic states (109 atoms): 1,492 s on 16 vCPUs (AMD EPYC).", "ωB97M-V single point of a molecule in our DFT code, with a search for lower electronic states (5 atoms): 21 s on one H100."]}